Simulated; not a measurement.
{"series": "On α-AlF₃(01-12) at its fivefold site, one Al atom takes one tfac after another", "what_changes": "their number", "about": "These values are gathered from the members' own records, and the series may have further members that aren't given here. A pair of members is compared in the methods that have both. The methods disagree on it if two put it in opposite orders, each by more than any stated margin, and it's otherwise too close to tell if one is within that margin. Signs are counted likewise. A percentage is null where the mean size is within the margin. Agreement between methods doesn't show that they're right.", "quantities": [{"quantity": "the energy to take up the last ligand from its acid, in eV", "methods_and_checks": ["A model of a step in thermal atomic layer etching. Materials and reagents are varied systematically, so this pair needn't be a known or workable etch. Each value is the energy of its equation's right side less the left, so a large positive one is a very unfavourable step. What isn't in square brackets is a gas. Each gas is the one written molecule, though some would condense or form dimers, as those of Al and Ga do strongly. Plane-wave PAW DFT, with no zero-point terms. Learned potentials proposed the structures, r²SCAN+rVV10 converged them, and any other method is a single point on those. RPBE has no dispersion term, so can put a state that dispersion binds, as it does a large adsorbed molecule, far too high. This sort missed our check against the temperatures at which chlorosilanes and TiCl₄ begin to etch fluoride powders, which tests only an order. Over 17 cases, the energy of an atom's whole removal from one flat face in r²SCAN+rVV10 put 28 of 38 like pairs (74%) in the measured order, where the mark was 75% and chance gives 50%. Those cases rest on seven slabs, and no other ligand or sort of surface was tested. With two or more ligands on the atom, one search alone can miss a far lower form. "], "members": [{"member": "1", "note": "[surface] + Htfac → [Al with 1 tfac] + HF. tfac is trifluoroacetylacetonate.", "r²SCAN+rVV10": -1.47, "HSE06-D3(BJ)": -1.22, "rev-vdW-DF2": -1.11, "RPBE": 0.13, "ωB97M-V": -1.49}, {"member": "2", "note": "[Al with 1 tfac] + Htfac → [Al with 2 tfac] + HF. tfac is trifluoroacetylacetonate. By a learned potential, the surface with 2 tfac on its Al atom and 2 F fewer is metastable by about 1.9 eV.", "r²SCAN+rVV10": 0.74, "HSE06-D3(BJ)": 0.85, "rev-vdW-DF2": 0.87, "RPBE": 2.11, "ωB97M-V": 0.59}, {"member": "3", "note": "[Al with 2 tfac] + Htfac → [Al with 3 tfac] + HF. tfac is trifluoroacetylacetonate. By a learned potential, the surface with 3 tfac on its Al atom and 3 F fewer is metastable by about 2.5 eV.", "r²SCAN+rVV10": 1.16, "HSE06-D3(BJ)": 1.32, "rev-vdW-DF2": 1.2}]}, {"quantity": "the energy for the atom to leave with its ligands, in eV", "methods_and_checks": ["A model of a step in thermal atomic layer etching. Materials and reagents are varied systematically, so this pair needn't be a known or workable etch. Each value is the energy of its equation's right side less the left, so a large positive one is a very unfavourable step. What isn't in square brackets is a gas. Each gas is the one written molecule, though some would condense or form dimers, as those of Al and Ga do strongly. Plane-wave PAW DFT, with no zero-point terms. Learned potentials proposed the structures, r²SCAN+rVV10 converged them, and any other method is a single point on those. RPBE has no dispersion term, so can put a state that dispersion binds, as it does a large adsorbed molecule, far too high. This sort missed our check against the temperatures at which chlorosilanes and TiCl₄ begin to etch fluoride powders, which tests only an order. Over 17 cases, the energy of an atom's whole removal from one flat face in r²SCAN+rVV10 put 28 of 38 like pairs (74%) in the measured order, where the mark was 75% and chance gives 50%. Those cases rest on seven slabs, and no other ligand or sort of surface was tested. With two or more ligands on the atom, one search alone can miss a far lower form. "], "members": [{"member": "1", "note": "[Al with 1 tfac] → [vacancy] + AlF₂(tfac). In r²SCAN+rVV10 the vacancy can heal by 0.7 eV.", "r²SCAN+rVV10": 6.13, "HSE06-D3(BJ)": 5.41, "rev-vdW-DF2": 4.98, "RPBE": 2.37, "ωB97M-V": 5.89}, {"member": "2", "note": "[Al with 2 tfac] → [vacancy] + AlF(tfac)₂. By a learned potential, the surface with 2 tfac on its Al atom and 2 F fewer is metastable by about 1.9 eV. In r²SCAN+rVV10 the vacancy can heal by 0.7 eV.", "r²SCAN+rVV10": 5.36, "HSE06-D3(BJ)": 4.54, "rev-vdW-DF2": 4.18, "RPBE": 0.54, "ωB97M-V": 5.2}, {"member": "3", "note": "[Al with 3 tfac] → [vacancy] + Al(tfac)₃. By a learned potential, the surface with 3 tfac on its Al atom and 3 F fewer is metastable by about 2.5 eV. In r²SCAN+rVV10 the vacancy can heal by 0.7 eV.", "r²SCAN+rVV10": 3.9, "HSE06-D3(BJ)": 2.99, "rev-vdW-DF2": 2.77, "ωB97M-V": 3.72}]}, {"quantity": "the energy of the whole removal from this site, in eV", "methods_and_checks": ["A model of a step in thermal atomic layer etching. Materials and reagents are varied systematically, so this pair needn't be a known or workable etch. Each value is the energy of its equation's right side less the left, so a large positive one is a very unfavourable step. What isn't in square brackets is a gas. Each gas is the one written molecule, though some would condense or form dimers, as those of Al and Ga do strongly. Plane-wave PAW DFT, with no zero-point terms. Learned potentials proposed the structures, r²SCAN+rVV10 converged them, and any other method is a single point on those. RPBE has no dispersion term, so can put a state that dispersion binds, as it does a large adsorbed molecule, far too high. This sort missed our check against the temperatures at which chlorosilanes and TiCl₄ begin to etch fluoride powders, which tests only an order. Over 17 cases, the energy of an atom's whole removal from one flat face in r²SCAN+rVV10 put 28 of 38 like pairs (74%) in the measured order, where the mark was 75% and chance gives 50%. Those cases rest on seven slabs, and no other ligand or sort of surface was tested. With two or more ligands on the atom, one search alone can miss a far lower form. "], "members": [{"member": "1", "note": "[surface] + Htfac → [vacancy] + AlF₂(tfac) + HF. In r²SCAN+rVV10 the vacancy can heal by 0.7 eV.", "r²SCAN+rVV10": 4.66, "HSE06-D3(BJ)": 4.2, "rev-vdW-DF2": 3.87, "RPBE": 2.5, "ωB97M-V": 4.41}, {"member": "2", "note": "[surface] + 2 Htfac → [vacancy] + AlF(tfac)₂ + 2 HF. In r²SCAN+rVV10 the vacancy can heal by 0.7 eV.", "r²SCAN+rVV10": 4.63, "HSE06-D3(BJ)": 4.17, "rev-vdW-DF2": 3.94, "RPBE": 2.79, "ωB97M-V": 4.31}, {"member": "3", "note": "[surface] + 3 Htfac → [vacancy] + Al(tfac)₃ + 3 HF. In r²SCAN+rVV10 the vacancy can heal by 0.7 eV.", "r²SCAN+rVV10": 4.34, "HSE06-D3(BJ)": 3.93, "rev-vdW-DF2": 3.73, "RPBE": 2.99, "ωB97M-V": 3.96}], "agreement": {"margin": 0.03, "all methods but RPBE": {"on_each_member's_sign": {"agree": 3, "disagree": 0}, "on_each_pair's_order": {"agree": 2, "disagree": 1}}, "all methods": {"on_each_member's_sign": {"agree": 3, "disagree": 0}, "on_each_pair's_order": {"agree": 0, "disagree": 3}}, "HSE06-D3(BJ) against r²SCAN+rVV10": {"on_each_member's_sign": {"agree": 3, "disagree": 0}, "on_each_pair's_order": {"agree": 2, "disagree": 0, "too_close_to_tell": 1}, "mean_difference": -0.443, "mean_absolute_difference_as_percent_of_the_mean_size": 9.8, "mean_absolute_difference_in_changes_between_members_as_percent_of_their_mean_size": 15.6}, "rev-vdW-DF2 against r²SCAN+rVV10": {"on_each_member's_sign": {"agree": 3, "disagree": 0}, "on_each_pair's_order": {"agree": 2, "disagree": 0, "too_close_to_tell": 1}, "mean_difference": -0.697, "mean_absolute_difference_as_percent_of_the_mean_size": 15.3, "mean_absolute_difference_in_changes_between_members_as_percent_of_their_mean_size": 56.2}, "ωB97M-V against r²SCAN+rVV10": {"on_each_member's_sign": {"agree": 3, "disagree": 0}, "on_each_pair's_order": {"agree": 2, "disagree": 0, "too_close_to_tell": 1}, "mean_difference": -0.317, "mean_absolute_difference_as_percent_of_the_mean_size": 7.0, "mean_absolute_difference_in_changes_between_members_as_percent_of_their_mean_size": 40.6}, "RPBE against r²SCAN+rVV10": {"on_each_member's_sign": {"agree": 3, "disagree": 0}, "on_each_pair's_order": {"agree": 0, "disagree": 2, "too_close_to_tell": 1}, "mean_difference": -1.78, "mean_absolute_difference_as_percent_of_the_mean_size": 39.3, "mean_absolute_difference_in_changes_between_members_as_percent_of_their_mean_size": 253.1}}}, {"quantity": "the energy of the whole removal from the bulk crystal, in eV", "methods_and_checks": ["A model of a step in thermal atomic layer etching. Materials and reagents are varied systematically, so this pair needn't be a known or workable etch. Each value is the energy of its equation's right side less the left, so a large positive one is a very unfavourable step. What isn't in square brackets is a gas. Each gas is the one written molecule, though some would condense or form dimers, as those of Al and Ga do strongly. Plane-wave PAW DFT, with no zero-point terms. Learned potentials proposed the structures, r²SCAN+rVV10 converged them, and any other method is a single point on those. RPBE has no dispersion term, so can put a state that dispersion binds, as it does a large adsorbed molecule, far too high. This sort missed our check against the temperatures at which chlorosilanes and TiCl₄ begin to etch fluoride powders, which tests only an order. Over 17 cases, the energy of an atom's whole removal from one flat face in r²SCAN+rVV10 put 28 of 38 like pairs (74%) in the measured order, where the mark was 75% and chance gives 50%. Those cases rest on seven slabs, and no other ligand or sort of surface was tested. With two or more ligands on the atom, one search alone can miss a far lower form. "], "members": [{"member": "1", "note": "[Al's share of the crystal] + Htfac → AlF₂(tfac) + HF.", "r²SCAN+rVV10": 2.39, "HSE06-D3(BJ)": 2.1, "rev-vdW-DF2": 1.95, "RPBE": 1.08, "ωB97M-V": 2.2}, {"member": "2", "note": "[Al's share of the crystal] + 2 Htfac → AlF(tfac)₂ + 2 HF.", "r²SCAN+rVV10": 2.37, "HSE06-D3(BJ)": 2.07, "rev-vdW-DF2": 2.01, "RPBE": 1.36, "ωB97M-V": 2.1}, {"member": "3", "note": "[Al's share of the crystal] + 3 Htfac → Al(tfac)₃ + 3 HF.", "r²SCAN+rVV10": 2.07, "HSE06-D3(BJ)": 1.84, "rev-vdW-DF2": 1.81, "RPBE": 1.56, "ωB97M-V": 1.76}], "agreement": {"margin": 0.03, "all methods but RPBE": {"on_each_member's_sign": {"agree": 3, "disagree": 0}, "on_each_pair's_order": {"agree": 2, "disagree": 1}}, "all methods": {"on_each_member's_sign": {"agree": 3, "disagree": 0}, "on_each_pair's_order": {"agree": 0, "disagree": 3}}, "HSE06-D3(BJ) against r²SCAN+rVV10": {"on_each_member's_sign": {"agree": 3, "disagree": 0}, "on_each_pair's_order": {"agree": 2, "disagree": 0, "too_close_to_tell": 1}, "mean_difference": -0.273, "mean_absolute_difference_as_percent_of_the_mean_size": 12.0, "mean_absolute_difference_in_changes_between_members_as_percent_of_their_mean_size": 21.9}, "rev-vdW-DF2 against r²SCAN+rVV10": {"on_each_member's_sign": {"agree": 3, "disagree": 0}, "on_each_pair's_order": {"agree": 2, "disagree": 0, "too_close_to_tell": 1}, "mean_difference": -0.353, "mean_absolute_difference_as_percent_of_the_mean_size": 15.5, "mean_absolute_difference_in_changes_between_members_as_percent_of_their_mean_size": 56.3}, "ωB97M-V against r²SCAN+rVV10": {"on_each_member's_sign": {"agree": 3, "disagree": 0}, "on_each_pair's_order": {"agree": 2, "disagree": 0, "too_close_to_tell": 1}, "mean_difference": -0.257, "mean_absolute_difference_as_percent_of_the_mean_size": 11.3, "mean_absolute_difference_in_changes_between_members_as_percent_of_their_mean_size": 37.5}, "RPBE against r²SCAN+rVV10": {"on_each_member's_sign": {"agree": 3, "disagree": 0}, "on_each_pair's_order": {"agree": 0, "disagree": 2, "too_close_to_tell": 1}, "mean_difference": -0.943, "mean_absolute_difference_as_percent_of_the_mean_size": 41.4, "mean_absolute_difference_in_changes_between_members_as_percent_of_their_mean_size": 250.0}}}]}